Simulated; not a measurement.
{"formula": "LaMo3(BO3)4", "space_group": "R32", "property": "piezoelectric response", "method": {"name": "r²SCAN+U (U = 2.7 eV on Mo), from the Berry phases and stresses of strained cells, the Born charges and the vibrations at Γ, at 0 K, with those charges from Berry phases, and with the electronic permittivity in HSE06, in its magnetic order and averaged over that order's domains", "program": "dft", "known_error": "In our tests of r²SCAN on three crystals like wurtzite, d₃₃ was 2 to 20% from the measured one, and a soft crystal's coefficients, or those whose electrons' and atoms' parts largely cancel, can be much further off; none of those tests was on a magnet."}, "notes": ["Perturbation theory here doesn't take r²SCAN with spin, so the electronic permittivity, on which k² and g rest in part, is HSE06's. In our tests HSE06's electronic permittivity was 5% below the measured one in MnO, and 7 to 25% below PBEsol+U's in four oxides.", "The coefficients are the independent ones of one structural domain, in Voigt's notation, with x along a and y in the plane of a and b. e is for a held strain, and d for a free crystal. Both change sign in the inverted crystal.", "The remaining notes are on the crystal's structure and ground state.", "The gap in r²SCAN+U may be too narrow, but a U on Mo or W can also open a gap in a crystal that is really a metal.", "r²SCAN+U can choose the wrong magnetic order, or give one to a crystal that really has none."], "caution": "The crystal's structure or ground state is in some doubt; see the notes after the results.", "values": {"largest_longitudinal_e_C_per_m2": 0.48, "largest_longitudinal_d_pC_per_N": 11.7, "largest_shear_d_pC_per_N": 32.5, "size_of_hydrostatic_d_pC_per_N": 0.0, "largest_longitudinal_g_mV_m_per_N": 103, "largest_thickness_coupling_k2_percent": 0.8, "largest_shear_thickness_coupling_k2_percent": 9.4, "largest_clamped_film_e31f_C_per_m2": 1.07, "largest_harvesting_figure_GPa": 11.2, "e_C_per_m2": {"e11": 0.48, "e14": -0.39}, "d_pC_per_N": {"d11": 11.7, "d14": -28.3}, "elastic_constants_GPa": {"C11": 301, "C12": 157, "C13": 128, "C33": 167, "C44": 48.7, "C14": 42.2}}, "structure": {"cell": {"a": 9.876, "c": 8.031}, "sites": [["La", "3a", 0, 0, 0], ["Mo", "9d", 0.5529, 0, 0], ["B", "3b", 0, 0, 0.5], ["B", "9e", 0.4443, 0, 0.5], ["O", "9e", 0.5847, 0, 0.5], ["O", "9e", 0.8608, 0, 0.5], ["O", "18f", 0.0231, 0.2149, 0.1783]], "relaxed_in": "r²SCAN+U (U = 2.7 eV on Mo)", "starting_structure": "a calculated one from the Alexandria database"}, "ground_state": {"method": "r²SCAN+U", "program": "dft", "energy_above_hull_meV_per_atom": 27, "magnetic_order": "antiferromagnetic"}, "notes_on_the_results": {"notes": ["The longitudinal e is largest in size along a, at +0.48 C/m². Of that, −0.28 comes from the electrons with the atoms held, and +0.76 from the atoms' shifts, to which the vibration at 73 cm⁻¹ (55% La, 24% O and 20% Mo, by kinetic energy) gives +0.48.", "A plate's most nearly longitudinal thickness vibration has a coupling k² of up to 0.8%, with the plate's normal along a. Along it, the static permittivity with the cell held is 10.3, and the stiffness against stretching is 301 GPa. A shear thickness vibration's k² is up to 9.4%, with the normal along (x, y, z) = (0.00, −0.78, 0.63). Its motion is along (x, y, z) = (1.00, 0.00, 0.00), with an e of 0.48 C/m² in size and a stiffness at zero field of 21.4 GPa. The static permittivity along that normal is 11.8.", "In a film that its substrate holds in the plane, the transverse coefficient e₃₁,f, which is the charge on its faces for a stretch in the plane, is up to 1.07 C/m² in size, with the film's normal along (x, y, z) = (0.59, 0.65, 0.48). With that normal, e₃₁,f is +1.07 C/m² for a stretch along (x, y, z) = (−0.45, 0.76, −0.48), against +0.12 for one across that. Of the +1.07, −0.36 comes from the electrons with the atoms held, and +1.43 from the atoms' shifts, to which the vibration at 73 cm⁻¹ (55% La, 24% O and 20% Mo, by kinetic energy) gives +1.04. The harvesting figure e₃₁,f²/ε is up to 11.2 GPa, with the normal along (x, y, z) = (0.58, 0.71, 0.40), where e₃₁,f is 1.06 C/m² in size and the film's relative permittivity is 11.3.", "In size, the largest longitudinal d is 11.7 pC/N, along a. The largest voltage coefficient g of a plate with electrodes on its faces, which is d over the free crystal's permittivity, both along its normal, is 103 mV m/N, along a. The largest shear coefficient of any cut is 32.5 pC/N in size, with the field along (x, y, z) = (0.00, 0.94, 0.34), and the shear in the plane normal to the field. The crystal isn't polar, so an equal pressure on all sides gives no polarisation.", "For comparison, the crystal was relaxed again and calculated wholly in PBEsol, with a U of 4.38 eV on Mo. Its volume there is 1.0% smaller. Its gap on the k-mesh is then 3.69 eV. That gives a largest longitudinal e of 0.49 C/m² and d of 16.4 pC/N. That relaxation, and any run in PBEsol with phonons or Berry phases, count in this record's times, but not in its values.", "The remaining notes are on the crystal's structure and ground state.", "A U works against bonds between atoms of Mo or W, and favours moments in their place. In this crystal, atoms of Mo or W have moments, and their polyhedra share edges or faces. Not all such neighbours really bond. But if these do, their moments, their couplings and the gap may be false, and a form with shorter bonds may be more stable. An oxide may also seem much more stable than it is: of 36 with such moments, the U lowered the energy above the hull in 28, and by over 100 meV per atom in 11."]}, "run_times": {"this_property": ["r²SCAN+U finite-difference Γ-point phonons with their ground state (40 atoms, 24 k-points, spin-polarised): 16 min on 16 vCPUs (AMD EPYC).", "r²SCAN+U single point with Berry-phase polarisation, 76 runs (40 atoms, 32 k-points, spin-polarised): 15 to 51 s each on 16 vCPUs (AMD EPYC), summing to 48 min.", "HSE06 single point (40 atoms, 9 k-points, spin-polarised): 36 s on 16 vCPUs (AMD EPYC).", "HSE06 DFPT permittivity and Born charges with their ground state (40 atoms, 9 k-points, further k-points of its own for the field's response, spin-polarised): 4.8 min on 32 vCPUs (AMD EPYC).", "PBEsol+U single point, 2 runs (40 atoms, spin-polarised): 11 s (24 k-points) and 35 s (96 k-points) on 16 vCPUs (AMD EPYC).", "PBEsol+U relaxation (40 atoms, 24 k-points, spin-polarised, 6 steps): 22 s on 16 vCPUs (AMD EPYC).", "PBEsol+U single point with band energies, 3 runs (40 atoms, 96 k-points, spin-polarised): from 37 s (bands at 15 k-points) to 94 s (bands at 80 k-points) on 16 vCPUs (AMD EPYC), summing to 3.1 min.", "PBEsol+U DFPT Γ-point phonons, permittivity and Born charges with their ground state (40 atoms, 24 k-points, further k-points of its own for the field's response, spin-polarised): 2.5 min on 16 vCPUs (AMD EPYC).", "PBEsol+U single point with Berry-phase polarisation, 9 runs (40 atoms, 32 k-points, spin-polarised): 16 to 25 s each on 16 vCPUs (AMD EPYC), summing to 2.9 min.", "Together these used 22 vCPU-hours."]}}